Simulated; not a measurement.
{"formula": "Rb3Tl3SnO8", "space_group": "R-3m", "property": "orbital make-up of the electronic states", "method": {"name": "r²SCAN, with Löwdin's projections of the states", "program": "our DFT code", "known_error": "In our tests on 61 crystals, our DFT code and VASP agreed within 0.05 eV on a centre and 1 point on a share nine times in ten, but another choice of orbitals often changes a share by 10 to 60% of itself, and typically moves a centre by 0.1 eV, or by 0.3 for an early metal's d and 0.7 for a metal's p."}, "notes": ["Our DFT code projects the states on free atoms' orbitals, made orthogonal by Löwdin's method, and our own script averages over energy, so counts and shares are approximate.", "A shell's centre is the mean energy of the middle 80% of its filled states, over all its element's atoms, and its marks are the means around their 10% and 90% points. Its count includes its share of the bonds, so a formally empty shell has one too.", "What a shell has below the lowest energy that is counted, as in the 2s bands of N, O and F, is left out, so its count can be short.", "Energies are from the valence-band top, and states are counted down to −12 eV, or −17 for Rb 4p, Tl 6s and Sn 5s. A shell may have gaps between its marks, so its centre is a mean and needn't be a level. Weight in a distant band can pull a mark far out, and the centre too.", "The shares of the highest filled and the lowest empty state are means over any states that are degenerate with them. Those within 0.3 eV can differ, since a flatter band nearby can outweigh that state.", "These states are calculated without spin–orbit coupling, which would split Rb 4p, Sn 5p and Tl 6p.", "The remaining notes are on the crystal's structure and ground state.", "The gap of an oxide of Zn, Cd, In or tetravalent Sn in r²SCAN is often half the real one."], "caution": "Some of these results are doubtful; see the notes after them.", "structure": {"cell": {"a": 6.771, "c": 19.7}, "sites": [["Rb", "9d", 0.5, 0, 0.5], ["Tl", "9e", 0.5, 0, 0], ["Sn", "3a", 0, 0, 0], ["O", "6c", 0, 0, 0.2743], ["O", "18h", 0.1525, 0.8475, 0.0572]], "relaxed_in": "r²SCAN", "starting_structure": "a calculated one from the Alexandria database"}, "values": {"filled_shells": {"Rb 4p": {"electrons_per_atom": 5.9, "centre_eV": -9.8, "lower_mark_eV": -10.6, "upper_mark_eV": -9.3}, "Tl 6s": {"electrons_per_atom": 0.8, "centre_eV": -4.88, "lower_mark_eV": -5.6, "upper_mark_eV": -4.3}, "Tl 6p": {"electrons_per_atom": 0.7, "centre_eV": -2.49, "lower_mark_eV": -5.3, "upper_mark_eV": -1.2}, "Sn 5s": {"electrons_per_atom": 0.7, "centre_eV": -5.63, "lower_mark_eV": -5.8, "upper_mark_eV": -4.5}, "Sn 5p": {"electrons_per_atom": 0.9, "centre_eV": -3.0, "lower_mark_eV": -4.8, "upper_mark_eV": -2.1}, "O 2p": {"electrons_per_atom": 5.0, "centre_eV": -1.69, "lower_mark_eV": -4.7, "upper_mark_eV": -0.3}}, "shares_within_0.3_eV_of_the_valence_band_top_percent": {"O 2p": 93, "the rest": 6}, "shares_within_0.3_eV_of_the_conduction_band_bottom_percent": {"O 2p": 32, "Tl 6s": 21, "Sn 5s": 2, "the rest": 45}, "shares_of_the_highest_filled_state_percent": {"O 2p": 94, "the rest": 6}, "shares_of_the_lowest_empty_state_percent": {"O 2p": 28, "Tl 6s": 20, "Sn 5s": 2, "the rest": 50}}, "ground_state": {"method": "r²SCAN", "program": "our DFT code", "energy_above_hull_meV_per_atom": 2, "magnetic_order": "none"}, "notes_on_the_results": {"notes": ["The highest energy at which Rb 4p holds most of the states is −9.26 eV, with no empty range between that and the next filled states.", "The rest of the states lies in shells that aren't named, such as most elements' outer s, or in no orbital, as between the atoms. At the conduction-band bottom it is so large that the named shells are a poor description. Most metals' empty p shells aren't projected on, so their neighbours' counts and shares take in part of that weight."]}, "run_times": {"this_property": ["Our DFT code, r²SCAN single point with density of states (15 atoms, 5×5×5 k-mesh, 10×10×10 k-mesh for the density of states): 43 s on 16 vCPUs (Intel Xeon)."]}}